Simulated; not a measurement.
{"formula": "CaVMnP2", "space_group": "I-4m2", "property": "Bader charges", "method": {"name": "r²SCAN, with Bader's analysis of the density", "program": "our DFT code", "known_error": "In our tests on over 100 crystals, our DFT code's and VASP's mean charges of an element differed by 0.01 e in the median, and by about 0.3 e at most, in perchlorates, where our DFT code's match a calculation with all the electrons."}, "notes": ["A Bader charge is not an oxidation state: in a salt it's usually smaller, and in an alloy it also counts how the atoms share the space.", "Our own script averages the atoms' charges, and gives any maximum of the density on a bond between two like atoms of a non-metal or metalloid to those atoms.", "Electrons between the atoms, as in an electride, count as an atom's unless the density has a maximum there.", "The remaining notes are on the crystal's structure and ground state.", "r²SCAN can give a metal moments that are too large, or that the real one lacks, and can choose the wrong order."], "values": {"mean_charges_e": {"Ca": 1.46, "V": 1.06, "Mn": 0.59, "P": -1.56}, "mean_basin_volumes_Å3": {"Ca": 14.0, "V": 11.2, "Mn": 12.6, "P": 25.3}}, "structure": {"cell": {"a": 3.857, "c": 11.872}, "sites": [["Ca", "2a", 0, 0, 0], ["V", "2c", 0, 0.5, 0.25], ["Mn", "2d", 0, 0.5, 0.75], ["P", "4e", 0, 0, 0.3686]], "relaxed_in": "r²SCAN", "starting_structure": "a calculated one from the Alexandria database"}, "ground_state": {"method": "r²SCAN", "program": "our DFT code", "energy_above_hull_meV_per_atom": 82, "magnetic_order": "ferrimagnetic"}, "run_times": {"this_property": ["Our DFT code, r²SCAN single point with Bader charges (5 atoms, 972 k-points, spin-polarised): 63 s on 4 vCPUs (Intel Xeon)."]}}